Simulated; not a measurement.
{"formula": "BaNiIrZn", "space_group": "R3m", "property": "optical response and colour of a metal", "method": {"name": "r²SCAN", "program": "dft", "known_error": "In our tests on 21 metals, its reflectance near 633 nm missed the measured one by 4 percentage points in the median, but by 19 to 28 in copper, TiN and AuAl₂, and in an earlier test by 38 in VN."}, "notes": ["The spectrum is that of independent particles, without local fields or spin–orbit coupling. The free electrons' damping isn't calculated, but taken as 0.1 eV. The transitions between bands are smeared by 0.1 eV, and their lifetimes, which would smooth peaks and dips, are left out.", "A reflectance is a flat surface's at normal incidence, and the colour is that of its mirror reflection in daylight. They and ε are means over polarisations. The film is free-standing and has that mean ε, and the sunlight is AM1.5G. The sphere is far smaller than the wavelength, and a value for a range is a mean over photon energy. The dip is the lowest clear local minimum from 390 to 750 nm, and its place is only rough.", "The lowest plasmon is taken as the first energy at which ε₁ rises through zero with an ε₂ under 2, or under 5 if that zero is sharp. The strongest peak of energy loss can lie far higher. Over 8 eV ε₁ often grazes zero, so the plasmon can be many eV wide, and another zero could have counted. Its energy hasn't been tested against measurement."], "values": {"unscreened_plasma_energy_of_free_electrons_eV": 3.35, "least_unscreened_plasma_energy_over_polarisations_eV": 2.09, "polarisation_of_plasmon_and_onset": "across c", "lowest_plasmon_eV": 9.93, "interband_onset_eV": null, "reflectance_percent": {"450 nm": 47, "550 nm": 46, "633 nm": 49, "650 nm": 49}, "permittivity_at_633_nm": {"ε1": 1.1, "ε2": 13}, "dip_in_reflectance": {"wavelength_nm": 470, "reflectance_percent": 45}, "interband_ε2": {"0.5 eV": 25, "0.75 eV": 57, "1 eV": 30, "1.25 eV": 20, "1.5 eV": 15, "2 eV": 13, "3 eV": 13, "5 eV": 3.5}, "colour_CIELAB": {"L*": 74, "a*": 3, "b*": -1, "C*": 3}, "sunlight_absorbed_by_an_opaque_piece_percent": 48, "daylight_through_a_10_nm_film_percent": 34, "width_of_hyperbolic_range_eV": 0.0, "absorption_of_a_small_sphere_in_water_um2_per_um3": {"400 to 700 nm": 16, "700 to 1350 nm": 5.2}, "mean_interband_ε2_from_800_to_2500_nm": 32}, "structure": {"cell": {"a": 4.278, "c": 16.535}, "sites": [["Ba", "3a", 0, 0, 0], ["Ni", "3a", 0, 0, 0.1846], ["Ir", "3a", 0, 0, 0.5048], ["Zn", "3a", 0, 0, 0.8133]], "relaxed_in": "r²SCAN", "starting_structure": "a calculated one from the Alexandria database"}, "ground_state": {"method": "r²SCAN", "program": "dft", "energy_above_hull_meV_per_atom": 49, "magnetic_order": "none"}, "notes_on_the_results": {"notes": ["The free electrons' plasma energy is 3.35 eV (3.8 across c and 2.1 along c). The plasmon is given for light polarised across c, where the crystal conducts best. That polarisation's ε₁ first rises through zero at 0.44 eV, but with an ε₂ of 45 that is too damped to count as a plasmon. The lowest zero that is sharp, or has little loss, is the plasmon at 9.93 eV.", "Up to 8 eV, the mean ε₂ of the transitions between bands has local peaks of 58 at 0.8 eV and 3.8 at 6.9 eV. For light polarised across c, the ε₂ of the transitions between bands is already over 1 at 0.3 eV, the lowest energy that is looked at, so no onset is given. A clear window, in which it stays under 1 just above the plasmon, is looked for only where the plasmon lies under 5 eV.", "At 633 nm, by axis, ε is −3.9 + 16i across c and 11 + 9.1i along c. Depending on the polarisation, it reflects 55% across c and 37% along c, a contrast of 19 points by the unrounded values.", "Between 0.5 and 5 eV, a small sphere of it in water absorbs with its most prominent peak at 4.92 eV, where its cross-section for each volume is 136 μm² per μm³ and ε is −2.7 + 2.7i for the polarisation that absorbs most. The sphere's plasmon needs ε₁ near −3.5 and a small ε₂.", "From 3.81 eV to 5.86 eV, ε₁ is negative for one polarisation and positive for another, and that is the widest of several such stretches. But to count as hyperbolic it has to be larger in size than ε₂ in both, and no such range is 0.05 eV wide. Within that stretch it comes nearest at 5.32 eV, where ε is −1.4 + 2.5i across c and 1.6 + 4.9i along c."]}, "run_times": {"this_property": ["r²SCAN single point with independent-particle optics (4 atoms, 700 k-points, 175-point k-mesh for the optics, 70 bands, k·p interpolation between the k-points): 52 s on 4 vCPUs (AMD EPYC)."]}}